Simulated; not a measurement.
{"formula": "Rb6SrCl8", "space_group": "Fm-3m", "property": "relaxed structure and formation energy", "method": {"name": "r²SCAN+rVV10", "program": "dft"}, "notes": ["A learned potential took the relaxation's first steps, and DFT finished it. No distortion of lower symmetry was looked for, except any that an order of spins or orbitals brings, so the crystal may be unstable against one.", "The hull is built from a list of measured and predicted phases of these elements, in the same method. Most of those were relaxed by a learned potential and then loosely by DFT, which in a few left the potential's cell as it was.", "A label such as Cl1 counts that element's sites, in the structure's order.", "The formation energy is relative to bcc Rb, fcc Sr (ferromagnetic in r²SCAN+rVV10, unlike the real metal; the moments lower that metal by about 8 meV per Sr atom) and Cl₂ molecules.", "Our list of phases has no other structure of this formula, so none was compared.", "The gap of a halide in r²SCAN+rVV10 is typically 25 to 35% too narrow, by our tests."], "structure": {"cell": {"a": 13.05}, "sites": [["Rb", "24d", 0, 0.25, 0.25], ["Sr", "4a", 0, 0, 0], ["Cl", "8c", 0.25, 0.25, 0.25], ["Cl", "24e", 0.2214, 0, 0]], "relaxed_in": "r²SCAN+rVV10", "before_relaxation": {"source": "a calculated one from the Alexandria database", "space_group": "Fm-3m", "cell": {"a": 13.327}, "sites": [["Rb", "24d", 0, 0.25, 0.25], ["Sr", "4a", 0, 0, 0], ["Cl", "8c", 0.25, 0.25, 0.25], ["Cl", "24e", 0.2193, 0, 0]]}}, "values": {"formation_energy_eV_per_atom": -2.394, "energy_above_hull_meV_per_atom": 24, "cohesive_energy_eV_per_atom": 3.56, "band_gap_eV": 5.66, "gap_is_direct": true, "least_direct_gap_eV": 5.66, "density_g_per_cm3": 2.64, "volume_Å3_per_atom": 37.04, "magnetic_order": "none", "dimensions_of_bonding": 3, "is_polar": false, "nearest_neighbours_Å": {"Sr–Cl": 2.89, "Rb–Cl": 3.26}, "neighbours": {"Rb": "6 Cl (2 at 3.26 and 4 at 3.28 Å) [RbCl₆ octahedron, angles 77 to 103°]", "Sr": "6 Cl at 2.89 Å [SrCl₆ octahedron]", "Cl1": "6 Rb at 3.26 Å", "Cl2": "1 Sr at 2.89 Å and 4 Rb at 3.28 Å"}, "lowest_mixture_of_other_formulas": [{"formula": "RbCl", "space_group": "Pm-3m", "share_of_atoms": 0.733, "formation_energy_eV_per_atom": -2.282, "structure_is_from": "the Materials Project"}, {"formula": "RbSr2Cl5", "space_group": "P2_1/c", "share_of_atoms": 0.267, "formation_energy_eV_per_atom": -2.795, "structure_is_from": "the Materials Project"}], "energy_above_that_mixture_meV_per_atom": 24}, "notes_on_the_results": {"notes": ["The RbCl in the mixture lies 5 meV per atom below its usual form, which is in space group Fm-3m (COD 9009736).", "The relaxed crystal is itself among the listed phases, one from Alexandria.", "No moments survive from a start with parallel spins.", "The band gap is direct, at Γ."], "on_the_method": {"known_error": "On compounds with a large volume per atom in our tests, it missed measured formation enthalpies by 0.06 eV per atom and volumes by 1.7% on average. Its competing phases and elements may have used any of our builds. Put on one zero, their energies agreed within 0.13 meV per atom in nine of ten, but about one magnetic run in fifty ended in another state."}}, "run_times": {"relaxation_and_ground_state": ["The learned potential PET-MAD, first guess at the structure, which DFT may not use (15 atoms): 10 s on 4 vCPUs (AMD EPYC).", "r²SCAN+rVV10 single point (15 atoms, 16 k-points, spin-polarised): 12 s on 4 vCPUs (AMD EPYC).", "r²SCAN+rVV10 relaxation (15 atoms, 16 k-points, 5 steps): 9 s on 4 vCPUs (AMD EPYC).", "r²SCAN+rVV10 relaxation (15 atoms, 4×4×4 k-mesh, 2 steps): 7 s on 16 vCPUs (AMD EPYC).", "r²SCAN+rVV10 single point with band energies (15 atoms, 16 k-points, bands at 22 k-points): 7 s on 16 vCPUs (AMD EPYC).", "r²SCAN+rVV10 single point with band energies (15 atoms, 16 k-points, bands at 5 k-points): 5 s on 4 vCPUs (AMD EPYC).", "Together these used 6.1 vCPU-minutes."]}}